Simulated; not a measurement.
{"film": "RuAl", "face": "RuAl(110)", "precursor": "Ru(EtCp)2", "co_reactants": ["Al(C2H5)3"], "abbreviations": {"EtCpH": "1-ethylcyclopentadiene, C7H10", "EtCp": "ethylcyclopentadienyl, C7H9"}, "about": "A calculated cycle of thermal atomic layer deposition (ALD), in growth on one face of the film itself, so it says nothing of nucleation on another material. Its values are calculated, and use a measurement only where they say so. The precursor and the process may never have been tried, and volatility wasn't calculated. * marks an adsorbed species, (g) a gas and (s) a solid. Formulas show which atoms are joined, and no multiple bonds.", "caveat": "In rev-vdW-DF2's tests of this slab with Cl, CO and an adatom, a finer k-mesh than the energies' moved an energy of adsorption by up to 0.007 eV (0.4%), a wider cell (where the site was the same) by 0.01 eV (0.6%), and more held layers by 0.05 eV (2.7%), where the percentages are of those energies' mean size. The clean slab has no moment in rev-vdW-DF2, but r²SCAN+rVV10 has a magnetic state that is 1 meV an atom lower, which isn't used.", "series": ["Thermal ALD on RuAl(110) with Al(C2H5)3, in which the metal's precursor changes", "Thermal ALD on RuAl(110) from Ru(EtCp)2, in which the co-reactant changes", "Thermal ALD from Ru(EtCp)2 and Al(C2H5)3, in which the film or its face changes"], "conditions": "Ru(EtCp)2 at 10 Pa for 2 s, then Al(C2H5)3 at 100 Pa for 10 s, each followed by 5 s in vacuum. Single Al(C2H5)3 units are in equilibrium with larger molecules, which are taken to land as such units with no barrier.", "method": {"slab": "The slab was cut from the crystal at rev-vdW-DF2's lattice (a = 2.993 Å), and is 6.3 Å thick, with its lowest 50% of atoms held and Al and Ru outermost. In rev-vdW-DF2 its surface energy is 42% above that of the lowest face that was tried, (100), at chemical potentials midway between those of the film's equilibria with its two neighbouring solids.", "dft": "Plane-wave PAW DFT in our DFT code. Each adsorbed fragment and each step was calculated alone on a slab about 11 to 14 Å wide. Learned potentials proposed poses and paths, and rev-vdW-DF2 gave the structures and the adsorbates' harmonic vibrations. r²SCAN+rVV10, optB88-vdW and RPBE are single points on those. optB88-vdW is close kin to rev-vdW-DF2, so their agreement shows little. RPBE has no dispersion, and can leave a molecule unbound on those structures, which acts as a false barrier to its landing, so its kinetics means little for bulky precursors.", "network": "The steps were listed by rule: the loss of each ligand, the scissions of small fragments, chosen transfers of H and of ligands, and the ways to volatile products. A step outside that list may be faster. A metal complex or silane that any of our cycles doses is taken only in the pose in which it lands, even where a step makes it on the face. Some have a form that is lower by 0.2 to about 2 eV, so such a step can be far too slow. A larger ligand breaks down only by the one or two routes that a rough search with the learned potential PET-MAD found easiest, and takes H in one order. That choice matters: for one Ru precursor, adding other cycles' carbon fragments cut the growth 7 to 600 times, and the precursor's own deposition thousands of times. The co-reactant by itself runs on all this cycle's steps, which depend on the precursor's ligands, so its own deposit, and whether growth counts as self-limited, can differ greatly between cycles on one face.", "rates": "Harmonic transition-state theory, on the adsorbates' own modes less a saddle's lowest, with those under 50 cm⁻¹ raised to that, and ideal gases with their full entropy. There's no tunnelling, and equivalent paths count once. Diffusion and a molecule's landing in its adsorbed state are assumed to have no barrier. An atom joins or leaves a solid, with no barrier, as a bare adatom. On a flat face a lone one usually lies well above the solid, so the last ligand may leave more easily at a real step or island. A metal atom can also do so with one of the face's O, as at a kink, and in a further run with one halogen. Either can give etching, which may or may not be real. Where DFT's layers of a compound film's own elements, or of Al or Zn, gather into islands, atoms also pass straight between those and the solids, which can speed etching as well as growth, though a step's values are a lone adatom's. Other atoms first have to leave theirs.", "simulation": "Our own mean-field rate equations, with 15 sites a nm² and nothing fitted to measurements, ran from the clean face for up to 100 cycles. Residues can go on building up for thousands, so even a growth that isn't marked as still changing may later fall, or stop. By-products never return, one with a metal, Si or B but no C or H leaves no faster than its vapour pressure in that functional allows (where it isn't also a reactant, and the calculated solids and 100 Pa of O2 can make it up; RPBE's is often many powers of ten above the others', and can give false etching), and the face keeps its structure. In a cycle, residues stay on top and block the face, and a solid that their chemical potentials favour is only noted. The precursor was also run by itself, on the steps that all its cycles on this face share, and once more with its metal's carbides, nitrides, oxides and phosphides free to grow and one atomic layer of the film within reach. Any carbon of its own can also become graphite, with no barrier, in a third such run, and in no other. In those three its own O, and its N except on a nitride, are crowded as its other fragments are. No other solid has a surface of its own, so the model can miss the growth of an oxide that ends a real window. The cycles ended sooner only where they repeated exactly, or were very slow to integrate. Any others are marked as still changing if their deposit varied by over 5% plus 0.005 atoms a nm² in the last 30, unless they swing. A swing's mean can depend on the time steps. The metal and each calculated compound of the film's two elements can grow, with no barrier to nucleation or to mixing, though a bare metal atom reaches a compound only through its pure solid, and one atomic layer of the earlier film can react in each cycle, or in the whole of a reactant's run by itself. Many windows rest on that depth. Bare foreign adatoms that are under 1e-20 a site name no solid, unless the face also holds islands of them, or bare carbon chains.", "crowding": "A fragment's binding weakens as in DFT's layers of it, or of one with the same two or more atoms other than H, and steeply beyond the densest, which a small cell can make too sharp for a large ligand. Any other, and NH3, is raised by the layer's spreading pressure times its van der Waals footprint, and if it's volatile by at most its binding. Any attraction in DFT's layers is left out, unless single atoms gather into islands. A gas with a calculated vapour pressure counts as volatile above 1e-4 Pa, a sharp switch that can itself start or stop the growth. Only this cycle's own layers lend their curves, so another cycle on this face may crowd the same fragment differently. A molecule that may lie on top of the layer takes almost no room, so one that evaporates slowly can pile up past a layer. A metal complex's saddle is raised as its reactants are, and any other by the mean of its two sides. There are no hydrogen bonds between unlike species, so NH3 and H2O are hindered too much. In 5678 of our rev-vdW-DF2 calculations of a fragment or a saddle in a layer of another, made after this rule was chosen, the mean rise was 0.52 eV, and 0.80 eV by this rule, whose mean error was 0.50 eV (77% of the rises' mean size). 40% of those layers were of O, CO, Cl or F, and 75% on pure metals. A full layer can jam, since a step's products need their whole size in it, which can give a false lack of growth. Growth can be very sensitive to those sizes: making one residue 7% smaller cut one cycle's a hundredfold, and giving fragments that differ only in H their own sizes, in place of one, moved some onsets by over 200 K, in several functionals alike. The model also assumes that H crowds only H, that bare metal atoms crowd only each other, that a co-reactant's own O, N, halogen, Si, B, Al or Zn species crowd only each other (but for O beside a halide or oxide precursor), and that all the rest crowd each other. In DFT's layers those groups do crowd each other. The assumption stands in for a real layer's defects and for reactions on top of it, so the groups' amounts can add up to more than a real face holds. One further run has a single group. Where a layer was calculated in two cells, and its lone fragment binds more strongly in the wider one than in the narrower, that gain is left out, as is any smaller repulsion."}, "checks_against_measurements": ["This model missed our pass mark against published processes (70% of each outcome right, and temperatures within 50 K, better than guessing their median and 75% in order). So did an earlier version, whose cases guided its changes. It ran at its own doses, on flat faces, and is fitted to no case, but wasn't built blind to any. Growth counted, self-limited or not, at any temperature that the paper tried, unless one foreign solid stayed favoured. The figures are rev-vdW-DF2's. Its new cases are too few for a pass. Of 6 processes that grew the metal, it grew it in 3, but all of those are just old cases with one more dose. In 6 that grew an oxide or a nitride, it grew no metal, but nothing else either. For 7 precursors, its temperatures of decomposition were a mean 219 K from the published ones (42% of the absolute temperature; +162 K with its sign), or 120 K (23%; +40 K) if their carbon can become graphite, against 85 K for guessing their median. Many of the published ones are only upper bounds, and one is disputed. On the old cases, which are no test of the changes, it grew the metal in 19 of the 24 that did (RPBE in 4, and rev-vdW-DF2 in 2 if every adsorbate crowds every other), and wrongly in 3 of the 11 that didn't. It was off by 78 K (16%; +58 K) in 18 lowest reported temperatures of growth, against 47 K for guessing, and by 267 K (50%; +255 K) in 8 of decomposition, or 126 K (24%; +37 K) with graphite, against 86 K. Temperatures outside 50 to 650 °C count as those ends, and without graphite 9 of the 15 precursors didn't decompose below 650 °C. Most of the processes that grew the metal burn the ligands of Ru, Rh or Ir, and none confirms the model's growth from a chloride, or of a silicide or an aluminide.", "The model also missed our pass mark on published processes for Co, Cu, Ni, Pt, W and four nitrides, with no silicide or aluminide among them. They were listed beforehand, but the model was then changed after runs on closely related cycles, and a few weren't calculated. In rev-vdW-DF2 it grew the metal in 13 of 15 that did (7 if every adsorbate crowds every other, and 4 in RPBE), though two of those were only a Cu precursor's own decomposition. The count stayed at 13 until more of nitrogen's steps were added, which made it 14, but that came after these results had been seen, so the gain is no test. It grew the metal in just 2 of 12 more that had been set aside as poorer tests. It grew a conducting nitride in 2 of 10 that did, and only from 450 °C. Of 28 that gave an oxide, another nitride or nothing, it wrongly grew the conductor in 11 (4 with that crowding), and nothing in 14. With O₂ or O₃ as the only co-reactant, all 12 processes of Co, Cu, Ni and W really gave oxides, but it gave the metal in 7. It was off by a mean 122 K (23% of the absolute temperature; +89 K with its sign) in 11 lowest reported temperatures of growth, most of all on the nitrides, against 79 K for guessing their median. In 11 temperatures of decomposition, many only bounds and none on Cu or Ni, it was off by 264 K (51%; +264 K), or 135 K (26%; +84 K) with graphite, against 66 K. Those figures count as 650 °C the 2 that didn't grow below that, and the 7 that didn't decompose (1 with graphite).", "Against the tabulated enthalpies of 26 whole reactions of 12 precursors (halides, carbonyls and RuO₄), for each molecule of precursor, the mean absolute error was 1.57 eV (47% of the mean size) in rev-vdW-DF2, 1.59 (47%) in r²SCAN+rVV10, 1.94 (57%) in optB88-vdW and 1.76 (52%) in RPBE. Every one was too far uphill in every method, so the methods' spread doesn't show this error. VASP repeated three of them in all but RPBE, and was a further 0.05 to 0.36 eV uphill (2% to 13% of the error). In rev-vdW-DF2, 93 differences between them of over 0.3 eV (5.1 on average) were 15% off, and 95% had the right sign. So rev-vdW-DF2 missed our pass mark (0.5 eV and 15%). For 3 that burn two precursors' ligands, the mean absolute error was 5.53 eV (8.9% of the mean size) in rev-vdW-DF2, 4.46 (7.1%) in r²SCAN+rVV10, 5.67 (9.1%) in optB88-vdW and 4.88 (7.8%) in RPBE. So rev-vdW-DF2 missed our pass mark (the same).", "Against 15 barriers of small molecules on Ru, Rh, Ir and NiAl, derived from measurements (three are those of functionals that match molecular beams, one of them RPBE), the mean absolute error was 0.41 eV (46% of the mean size) in rev-vdW-DF2, 0.50 (55%) in r²SCAN+rVV10, 0.35 (39%) in optB88-vdW and 0.16 (18%) in RPBE. On average rev-vdW-DF2 put the 7 from the gas 0.56 eV (77%) too low, the 5 splittings on the surface 0.29 eV (31%) too low and the 3 recombinations 0.28 eV (22%) too high. In rev-vdW-DF2, 29 differences between them of over 0.2 eV (0.87 on average) were 58% off, and 86% had the right sign. So rev-vdW-DF2 missed our pass mark (0.2 eV and 25%, with differences under 50% off and 85% right in sign). RPBE met it. Trends between faces are barely tested. No measured case had a halogen, a precursor or a large ligand, or was on Mo or a silicide.", "Against 9 binding energies of H, O and small molecules on Ru, Rh and Ir, derived from measurements, the mean absolute error was 0.33 eV (29% of the mean size) in rev-vdW-DF2, 0.49 (43%) in r²SCAN+rVV10, 0.33 (29%) in optB88-vdW and 0.29 (25%) in RPBE. In rev-vdW-DF2, all of them were too strong. RPBE's error is mostly that of NH₃ and two alkanes, which it binds too weakly or not at all. In rev-vdW-DF2, 7 differences between them of over 0.2 eV (0.61 on average) were 25% off, and 100% had the right sign. So rev-vdW-DF2 missed our pass mark (0.2 eV and 25%, with differences under 50% off and 85% right in sign). Trends between faces are barely tested. No measured case had a halogen, a precursor or a large ligand, or was on Mo or a compound."], "this_network": {"fragments": 71, "steps": {"with a saddle": 85, "with no saddle on their lowest proposed path": 1, "with an estimated top": 2}, "layers": 10}, "how_steps_are_given": "Each functional's list is the reaction energy and the barrier (electronic, in eV), and log10 of the rate constant per second at 200, 300 and 400 °C. All are for the bare face, and count from reactants that lie apart, so crowding changes them. A rate is the constant times each reactant's coverage, and a landing's is for one site at its dose's pressure. The bonds and the prefactor are rev-vdW-DF2's, and the prefactor goes with the electronic barrier at 300 °C. The lists of fastest steps rank only scissions, chosen transfers and desorption, and not additions or most other reverse steps, which may be faster.", "cycle": {"simulation": "rev-vdW-DF2's at 400 °C", "outcome": "no growth of RuAl, with solid C favoured", "route": "A closed route for one unit of film, which doesn't run at any useful rate. It's pieced together from the commonest steps in any of that simulation's cycles, with a preference for taking up a co-reactant and for ordinary by-products.", "net": {"reaction": "Ru(EtCp)2(g) + Al(C2H5)3(g) → RuAl(s) + 7/2 CH3CCH(g) + 19/4 C2H4(g)", "electronic energy, and free energy at 200, 300 and 400 °C with each gas at 1 bar, in eV": {"rev-vdW-DF2": [8.32, 2.79, 1.75, 0.73], "r²SCAN+rVV10": [8.88, 3.35, 2.31, 1.29], "optB88-vdW": [8.08, 2.55, 1.52, 0.49], "RPBE": [6.69, 1.16, 0.12, -0.9]}, "agreement": "The functionals agree on the sign at 300 °C, where they differ by up to 2.19 eV, or 154% of its mean size.", "by_other_methods": {"about": "Enthalpy at 298 K, partly from measurement. The gases and the solid's free atoms are in each method, in Gaussians, with rev-vdW-DF2's vibrations. The atoms condense by their elements' measured enthalpies of sublimation (CRC Handbook, 2000), and a compound forms from its elements in rev-vdW-DF2. It has no spin–orbit coupling, whose lowering of a heavy atom would put deposition further downhill. No rate or simulation uses it. Against the tabulated enthalpies of 12 reductions of gaseous halides and oxides by H₂, the mean absolute error was 0.46 eV (20% of the mean size) in ωB97M-V, 0.55 (23%) in ωB97M(2) and 0.35 (15%) in CCSD(T). So ωB97M-V missed our pass mark (0.5 eV and 15%). On the 26 reactions by which the slabs' methods were checked, the mean absolute error was 0.72 eV (21% of the mean size) in ωB97M-V, 0.85 (25%) in ωB97M(2) and 0.32 (9.4%) in CCSD(T). On the 3 that burn ligands, the mean absolute error was 1.68 eV (2.7% of the mean size) in ωB97M-V, 1.68 (2.7%) in ωB97M(2) and 0.32 (2.1%) in CCSD(T) (on the 1 that gave a value). No scored case had Rh or Ir.", "enthalpy_at_25_°C_eV": {"CCSD(T)": 7.7, "ωB97M-V": 7.74, "ωB97M(2)": 8.43}}}, "doses": [{"dose": "Ru(EtCp)2", "sum": "1/9 Ru4Al13(s) + Ru(EtCp)2(g) + 7 CCHC(CC)CC* + 7/8 CCCC* → 13/9 RuAl(s) + 9 cyclo[C(CC)CCCHCH]* + 7/4 C2H4(g)", "steps": [{"step": "Ru(EtCp)2(g) → Ru(EtCp)2*", "rev-vdW-DF2": [-1.3, 0.0, 3.7, 3.6, 3.6], "r²SCAN+rVV10": [-1.5, 0.0, 3.7, 3.6, 3.6], "optB88-vdW": [-1.35, 0.0, 3.7, 3.6, 3.6], "RPBE": [0.49, 0.49, -6.4, -5.5, -4.8]}, {"step": "Ru(EtCp)2* → Ru(cyclo[C(CH2CH2)CHCHCHCH])(EtCp)* + H*", "rev-vdW-DF2": [-1.45, 0.7, 6.2, 7.3, 8.0], "r²SCAN+rVV10": [-1.72, 0.69, 6.3, 7.4, 8.1], "optB88-vdW": [-1.18, 0.8, 5.1, 6.4, 7.2], "RPBE": [-0.35, 1.01, 2.9, 4.6, 5.7], "bonds_at_the_saddle": "C–H 1.61 Å", "log10_prefactor": 13.4}, {"step": "Ru(cyclo[C(CH2CH2)CHCHCHCH])(EtCp)* → Ru(EtCp)* + cyclo[C(CH2CH2)CHCHCHCH]*", "rev-vdW-DF2": [-0.63, 0.61, 6.7, 7.9, 8.7], "r²SCAN+rVV10": [-0.7, 0.68, 5.9, 7.3, 8.2], "optB88-vdW": [-0.63, 0.56, 7.2, 8.3, 9.1], "RPBE": [-0.8, 0.59, 6.9, 8.1, 8.9], "bonds_at_the_saddle": "Ru–C 2.72 Å", "log10_prefactor": 13.3}, {"step": "Ru(EtCp)* → Ru(cyclo[C(CH2CH2)CHCHCHCH])* + H*", "rev-vdW-DF2": [0.04, 0.64, 6.7, 7.7, 8.4], "r²SCAN+rVV10": [-0.17, 0.63, 6.9, 7.8, 8.5], "optB88-vdW": [0.26, 0.75, 5.6, 6.8, 7.6], "RPBE": [0.46, 0.84, 4.6, 5.9, 6.9], "bonds_at_the_saddle": "C–H 1.59 Å", "log10_prefactor": 13.3}, {"step": "Ru(cyclo[C(CH2CH2)CHCHCHCH])* → Ru* + cyclo[C(CH2CH2)CHCHCHCH]*", "note": "Its top is the highest of several saddles.", "rev-vdW-DF2": [0.65, 1.47, -2.3, 0.4, 2.4], "r²SCAN+rVV10": [0.75, 1.71, -4.8, -1.6, 0.6], "optB88-vdW": [0.7, 1.33, -0.8, 1.7, 3.5], "RPBE": [0.97, 1.65, -4.3, -1.2, 1.0], "bonds_at_the_saddle": "Ru–C 2.96 Å", "log10_prefactor": 13.4}, {"step": "cyclo[C(CH2CH2)CHCHCHCH]* → cyclo[C(CHCH2)CHCHCHCH]* + H*", "times": "2", "rev-vdW-DF2": [-0.67, 0.23, 11.5, 11.8, 11.9], "r²SCAN+rVV10": [-0.78, 0.17, 12.2, 12.3, 12.4], "optB88-vdW": [-0.59, 0.32, 10.5, 10.9, 11.2], "RPBE": [-0.57, 0.31, 10.7, 11.0, 11.3], "bonds_at_the_saddle": "C–H 1.42 Å", "log10_prefactor": 13.8}, {"step": "cyclo[C(CHCH2)CHCHCHCH]* → cyclo[C(CHCH)CHCHCHCH]* + H*", "times": "2", "rev-vdW-DF2": [-0.21, 0.23, 11.6, 11.9, 12.1], "r²SCAN+rVV10": [-0.25, 0.25, 11.4, 11.7, 12.0], "optB88-vdW": [-0.18, 0.28, 11.2, 11.5, 11.8], "RPBE": [-0.18, 0.26, 11.3, 11.6, 11.9], "bonds_at_the_saddle": "C–H 1.57 Å", "log10_prefactor": 13.9}, {"step": "cyclo[C(CHCH)CHCHCHCH]* → cyclo[C(CHC)CHCHCHCH]* + H*", "times": "2", "rev-vdW-DF2": [-0.06, 0.59, 8.2, 9.0, 9.7], "r²SCAN+rVV10": [-0.18, 0.51, 9.0, 9.7, 10.3], "optB88-vdW": [-0.02, 0.68, 7.1, 8.2, 9.0], "RPBE": [-0.02, 0.64, 7.6, 8.6, 9.3], "bonds_at_the_saddle": "C–H 1.44 Å", "log10_prefactor": 14.2}, {"step": "cyclo[C(CHC)CHCHCHCH]* → cyclo[C(CC)CHCHCHCH]* + H*", "times": "2", "rev-vdW-DF2": [0.04, 0.75, 6.2, 7.4, 8.3], "r²SCAN+rVV10": [-0.11, 0.71, 6.6, 7.7, 8.5], "optB88-vdW": [0.11, 0.8, 5.7, 7.0, 7.9], "RPBE": [0.13, 0.82, 5.4, 6.8, 7.7], "bonds_at_the_saddle": "C–H 1.67 Å", "log10_prefactor": 14.0}, {"step": "cyclo[C(CC)CHCHCHCH]* → cyclo[C(CC)CCHCHCH]* + H*", "times": "2", "rev-vdW-DF2": [0.0, 0.57, 8.2, 9.1, 9.7], "r²SCAN+rVV10": [-0.19, 0.46, 9.4, 10.0, 10.5], "optB88-vdW": [0.06, 0.63, 7.6, 8.6, 9.3], "RPBE": [-0.01, 0.54, 8.5, 9.3, 9.9], "bonds_at_the_saddle": "C–H 1.59 Å", "log10_prefactor": 14.1}, {"step": "cyclo[C(CC)CCHCHCH]* → cyclo[C(CC)CCCHCH]* + H*", "times": "2", "rev-vdW-DF2": [0.09, 0.95, 4.7, 6.2, 7.3], "r²SCAN+rVV10": [-0.08, 0.89, 5.3, 6.7, 7.7], "optB88-vdW": [0.17, 1.0, 4.1, 5.8, 6.9], "RPBE": [0.26, 1.09, 3.1, 4.9, 6.2], "bonds_at_the_saddle": "C–H 1.58 Å", "log10_prefactor": 14.5}, {"step": "CCHC(CC)CC* + H* → CHCHC(CC)CC*", "times": "7", "rev-vdW-DF2": [0.23, 0.55, 7.3, 8.5, 9.2], "r²SCAN+rVV10": [0.78, 4.8, 6.4, 7.5], "optB88-vdW": [0.14, 0.47, 8.2, 9.1, 9.8], "RPBE": [0.17, 0.52, 7.7, 8.7, 9.4], "bonds_at_the_saddle": "C–H 1.54 Å", "log10_prefactor": 13.3}, {"step": "CHCHC(CC)CC* → cyclo[C(CC)CCCHCH]*", "times": "7", "rev-vdW-DF2": [-0.77, 0.7, 5.4, 6.7, 7.7], "r²SCAN+rVV10": [-0.79, 0.86, 3.7, 5.3, 6.5], "optB88-vdW": [-0.76, 0.69, 5.5, 6.8, 7.8], "RPBE": [-0.79, 0.69, 5.5, 6.8, 7.8], "bonds_at_the_saddle": "C–C 1.94 Å", "log10_prefactor": 12.9}, {"step": "CCCC* → CCC* + C*", "times": "7/8", "rev-vdW-DF2": [-0.07, 1.28, 0.2, 2.5, 4.1], "r²SCAN+rVV10": [-0.18, 1.29, 0.1, 2.4, 4.1], "optB88-vdW": [-0.06, 1.31, -0.1, 2.2, 3.9], "RPBE": [-0.12, 1.23, 0.7, 2.9, 4.5], "bonds_at_the_saddle": "C–C 1.96 Å", "log10_prefactor": 13.7}, {"step": "1/7 Ru4Al13(s) → 2/7 Ru2Al3(s) + Al*", "times": "7/9", "reaction_energy_eV": {"rev-vdW-DF2": -0.61, "r²SCAN+rVV10": -0.59, "optB88-vdW": -0.62, "RPBE": -0.37}}, {"step": "CCC* → C2* + C*", "times": "7/8", "rev-vdW-DF2": [-0.3, 1.0, 2.8, 4.6, 5.9], "r²SCAN+rVV10": [-0.37, 1.02, 2.6, 4.4, 5.7], "optB88-vdW": [-0.32, 1.0, 2.7, 4.6, 5.9], "RPBE": [-0.2, 1.02, 2.6, 4.4, 5.7], "bonds_at_the_saddle": "C–C 1.98 Å", "log10_prefactor": 13.4}, {"step": "Ru2Al3(s) → 2 RuAl(s) + Al*", "times": "2/9", "reaction_energy_eV": {"rev-vdW-DF2": -0.04, "r²SCAN+rVV10": 0.12, "optB88-vdW": -0.08, "RPBE": 0.21}}, {"step": "2 C* → C2*", "times": "7/8", "rev-vdW-DF2": [0.73, 1.85, -7.6, -4.2, -1.8], "r²SCAN+rVV10": [0.88, 2.01, -9.4, -5.6, -3.0], "optB88-vdW": [0.63, 1.83, -7.5, -4.1, -1.7], "RPBE": [0.8, 2.12, -10.5, -6.5, -3.8], "bonds_at_the_saddle": "C–C 1.94 Å", "log10_prefactor": 12.0}, {"step": "C2* + H* → CHC*", "times": "7/4", "rev-vdW-DF2": [-0.3, 0.9, 4.0, 5.7, 6.9], "r²SCAN+rVV10": [-0.21, 0.99, 3.1, 4.9, 6.2], "optB88-vdW": [-0.31, 0.93, 3.7, 5.5, 6.7], "RPBE": [-0.38, 0.82, 4.9, 6.4, 7.5], "bonds_at_the_saddle": "C–H 1.50 Å", "log10_prefactor": 13.6}, {"step": "CHC* + H* → CH2C*", "times": "7/4", "rev-vdW-DF2": [0.1, 0.86, 5.0, 6.6, 7.7], "r²SCAN+rVV10": [0.23, 0.99, 3.6, 5.5, 6.8], "optB88-vdW": [0.06, 0.86, 5.0, 6.6, 7.8], "RPBE": [-0.09, 0.69, 6.8, 8.1, 9.0], "bonds_at_the_saddle": "C–H 1.54 Å", "log10_prefactor": 14.2}, {"step": "CH2C* + H* → CH2CH*", "times": "7/4", "rev-vdW-DF2": [0.37, 0.75, 5.0, 6.4, 7.4], "r²SCAN+rVV10": [0.51, 0.86, 3.8, 5.5, 6.6], "optB88-vdW": [0.31, 0.75, 5.0, 6.4, 7.4], "RPBE": [0.74, 5.1, 6.5, 7.5], "bonds_at_the_saddle": "C–H 1.38 Å", "log10_prefactor": 13.0}, {"step": "CH2CH* + H* → C2H4*", "times": "7/4", "rev-vdW-DF2": [0.19, 0.45, 8.2, 9.1, 9.7], "r²SCAN+rVV10": [0.29, 0.55, 7.1, 8.2, 8.9], "optB88-vdW": [0.14, 0.45, 8.2, 9.1, 9.7], "RPBE": [0.13, 0.44, 8.3, 9.2, 9.8], "bonds_at_the_saddle": "C–H 1.58 Å", "log10_prefactor": 13.0}, {"step": "C2H4* → C2H4(g)", "times": "7/4", "rev-vdW-DF2": [1.37, 1.37, 2.3, 4.8, 6.5], "r²SCAN+rVV10": [1.56, 1.56, 0.3, 3.1, 5.1], "optB88-vdW": [1.26, 1.26, 3.5, 5.8, 7.3], "RPBE": [0.63, 0.63, 10.2, 11.3, 12.0], "log10_prefactor": 16.8}, {"step": "Ru* → Ru(s)", "reaction_energy_eV": {"rev-vdW-DF2": -1.53, "r²SCAN+rVV10": -1.58, "optB88-vdW": -1.46, "RPBE": -1.42}}, {"step": "Ru(s) + Al* → RuAl(s)", "reaction_energy_eV": {"rev-vdW-DF2": -0.38, "r²SCAN+rVV10": -0.54, "optB88-vdW": -0.37, "RPBE": -0.63}}]}, {"dose": "Al(C2H5)3", "sum": "4/9 RuAl(s) + Al(C2H5)3(g) + 9 cyclo[C(CC)CCCHCH]* → 1/9 Ru4Al13(s) + 7 CCHC(CC)CC* + 7/2 CH3CCH(g) + 3 C2H4(g) + 7/8 CCCC*", "steps": [{"step": "Al(C2H5)3(g) → Al(C2H5)3*", "rev-vdW-DF2": [-2.38, 0.0, 4.9, 4.8, 4.8], "r²SCAN+rVV10": [-2.76, 0.0, 4.9, 4.8, 4.8], "optB88-vdW": [-2.31, 0.0, 4.9, 4.8, 4.8], "RPBE": [-0.56, 0.0, 4.1, 3.1, 2.5]}, {"step": "Al(C2H5)3* → Al(C2H5)2* + C2H5*", "rev-vdW-DF2": [-0.31, 9.7, 10.3, 10.8], "r²SCAN+rVV10": [-0.38, 9.7, 10.4, 10.8], "optB88-vdW": [-0.17, 0.41, 9.0, 9.8, 10.3], "RPBE": [-0.45, 0.31, 10.0, 10.6, 11.0], "bonds_at_the_saddle": "Al–C 3.20 Å", "log10_prefactor": 13.3}, {"step": "cyclo[C(CC)CCCHCH]* → CHCHC(CC)CC*", "times": "69/8", "rev-vdW-DF2": [0.77, 1.46, -1.5, 1.2, 3.0], "r²SCAN+rVV10": [0.79, 1.65, -3.4, -0.5, 1.6], "optB88-vdW": [0.76, 1.44, -1.2, 1.4, 3.2], "RPBE": [0.79, 1.48, -1.6, 1.1, 2.9], "bonds_at_the_saddle": "C–C 1.94 Å", "log10_prefactor": 14.1}, {"step": "CHCHC(CC)CC* → CCHC(CC)CC* + H*", "times": "69/8", "rev-vdW-DF2": [-0.23, 0.32, 11.1, 11.6, 11.9], "r²SCAN+rVV10": [0.44, 9.8, 10.5, 11.0], "optB88-vdW": [-0.14, 0.33, 11.0, 11.5, 11.8], "RPBE": [-0.17, 10.9, 11.4, 11.7], "bonds_at_the_saddle": "C–H 1.54 Å", "log10_prefactor": 14.4}, {"step": "Al(C2H5)2* → Al(C2H5)* + C2H5*", "rev-vdW-DF2": [-0.35, 0.0, 12.4, 12.4, 12.4], "r²SCAN+rVV10": [-0.44, 0.02, 12.2, 12.2, 12.2], "optB88-vdW": [-0.21, 0.01, 12.3, 12.3, 12.3], "RPBE": [-0.24, 0.03, 12.0, 12.1, 12.1], "bonds_at_the_saddle": "Al–C 2.37 Å", "log10_prefactor": 12.4}, {"step": "CCHC(CC)CC* → CCHCCC* + C2*", "times": "13/8", "rev-vdW-DF2": [0.3, 1.18, 1.3, 3.4, 4.9], "r²SCAN+rVV10": [0.26, 1.25, 0.5, 2.8, 4.4], "optB88-vdW": [0.21, 1.15, 1.6, 3.7, 5.2], "RPBE": [0.27, 1.16, 1.5, 3.6, 5.1], "bonds_at_the_saddle": "C–C 2.29 Å", "log10_prefactor": 13.8}, {"step": "CCHCCC* → CCHCC* + C*", "times": "13/8", "rev-vdW-DF2": [-0.47, 1.03, 2.3, 4.2, 5.5], "r²SCAN+rVV10": [-0.58, 1.04, 2.3, 4.1, 5.5], "optB88-vdW": [-0.43, 1.08, 1.8, 3.7, 5.1], "RPBE": [-0.45, 1.06, 2.1, 4.0, 5.3], "bonds_at_the_saddle": "C–C 1.95 Å", "log10_prefactor": 13.3}, {"step": "Al(C2H5)* → Al* + C2H5*", "rev-vdW-DF2": [0.12, 0.83, 3.6, 5.1, 6.1], "r²SCAN+rVV10": [0.06, 0.91, 2.7, 4.3, 5.5], "optB88-vdW": [0.29, 0.9, 2.9, 4.5, 5.6], "RPBE": [0.71, 1.23, -0.7, 1.5, 3.1], "bonds_at_the_saddle": "Al–C 2.47 Å", "log10_prefactor": 12.4}, {"step": "CCHCC* → CCCC* + H*", "times": "13/8", "rev-vdW-DF2": [0.18, 1.1, 2.6, 4.4, 5.7], "r²SCAN+rVV10": [0.07, 1.08, 2.8, 4.6, 5.8], "optB88-vdW": [0.24, 1.15, 2.0, 3.9, 5.3], "RPBE": [0.33, 1.23, 1.2, 3.2, 4.7], "bonds_at_the_saddle": "C–H 1.51 Å", "log10_prefactor": 14.0}, {"step": "CCCC* → CCC* + C*", "times": "3/4", "values": "as above"}, {"step": "C2H5* → C2H4* + H*", "times": "3", "rev-vdW-DF2": [-0.46, 0.1, 12.8, 12.9, 12.9], "r²SCAN+rVV10": [-0.48, 0.11, 12.7, 12.8, 12.9], "optB88-vdW": [-0.45, 0.13, 12.5, 12.6, 12.7], "RPBE": [-0.42, 0.11, 12.6, 12.7, 12.8], "bonds_at_the_saddle": "C–H 1.51 Å", "log10_prefactor": 13.8}, {"step": "C2H4* → C2H4(g)", "times": "3", "values": "as above"}, {"step": "cyclo[C(CC)CCCHCH]* + H* → cyclo[C(CC)CCHCHCH]*", "times": "3/8", "rev-vdW-DF2": [-0.09, 0.86, 4.1, 5.7, 6.8], "r²SCAN+rVV10": [0.08, 0.97, 2.9, 4.7, 6.0], "optB88-vdW": [-0.17, 0.83, 4.4, 6.0, 7.1], "RPBE": [-0.26, 0.83, 4.3, 5.9, 7.0], "bonds_at_the_saddle": "C–H 1.58 Å", "log10_prefactor": 13.2}, {"step": "cyclo[C(CC)CCHCHCH]* → CCHCHCHCCC*", "times": "3/8", "rev-vdW-DF2": [0.16, 1.02, 4.0, 5.8, 7.1], "r²SCAN+rVV10": [0.25, 1.14, 2.7, 4.7, 6.2], "optB88-vdW": [-0.01, 0.93, 5.0, 6.6, 7.7], "RPBE": [-0.07, 1.08, 3.4, 5.3, 6.6], "bonds_at_the_saddle": "C–C 2.06 Å", "log10_prefactor": 14.8}, {"step": "CCHCHCHCCC* → CCHCHCHC* + C2*", "times": "3/8", "rev-vdW-DF2": [-0.27, 0.66, 6.4, 7.5, 8.4], "r²SCAN+rVV10": [-0.36, 0.67, 6.3, 7.5, 8.3], "optB88-vdW": [-0.27, 0.71, 5.9, 7.1, 8.0], "RPBE": [-0.12, 0.73, 5.7, 6.9, 7.9], "bonds_at_the_saddle": "C–C 1.90 Å", "log10_prefactor": 13.4}, {"step": "CCHCHCHC* → CCHCHCC* + H*", "times": "3/8", "rev-vdW-DF2": [0.33, 1.29, 1.2, 3.3, 4.8], "r²SCAN+rVV10": [0.19, 1.18, 2.3, 4.2, 5.6], "optB88-vdW": [0.42, 1.42, -0.3, 2.1, 3.8], "RPBE": [0.56, 1.5, -1.1, 1.4, 3.2], "bonds_at_the_saddle": "C–H 1.53 Å", "log10_prefactor": 14.6}, {"step": "CCHCHCC* → CCHCHC* + C*", "times": "3/8", "rev-vdW-DF2": [-0.14, 1.22, 0.3, 2.6, 4.1], "r²SCAN+rVV10": [-0.25, 1.09, 1.7, 3.7, 5.1], "optB88-vdW": [-0.09, 1.31, -0.6, 1.8, 3.5], "RPBE": [-0.17, 1.28, -0.3, 2.0, 3.7], "bonds_at_the_saddle": "C–C 2.06 Å", "log10_prefactor": 13.3}, {"step": "CCHCHC* → 2 CHC*", "times": "3/8", "rev-vdW-DF2": [0.33, 1.13, 2.0, 4.0, 5.4], "r²SCAN+rVV10": [0.19, 1.11, 2.2, 4.2, 5.6], "optB88-vdW": [0.37, 1.22, 1.1, 3.2, 4.8], "RPBE": [0.55, 1.21, 1.1, 3.3, 4.8], "bonds_at_the_saddle": "C–C 2.16 Å", "log10_prefactor": 13.9}, {"step": "CHC* → C2* + H*", "times": "3/4", "rev-vdW-DF2": [0.3, 1.2, 2.0, 4.0, 5.5], "r²SCAN+rVV10": [0.21, 1.2, 2.0, 4.0, 5.5], "optB88-vdW": [0.31, 1.24, 1.6, 3.7, 5.2], "RPBE": [0.38, 1.21, 2.0, 4.0, 5.5], "bonds_at_the_saddle": "C–H 1.50 Å", "log10_prefactor": 14.6}, {"step": "C2* + C* → CCC*", "times": "11/4", "rev-vdW-DF2": [0.3, 1.3, -0.9, 1.5, 3.2], "r²SCAN+rVV10": [0.37, 1.39, -1.9, 0.7, 2.5], "optB88-vdW": [0.32, 1.32, -1.2, 1.3, 3.0], "RPBE": [0.2, 1.22, -0.1, 2.1, 3.7], "bonds_at_the_saddle": "C–C 1.98 Å", "log10_prefactor": 12.9}, {"step": "CCC* + H* → CHCC*", "times": "7/2", "rev-vdW-DF2": [-0.17, 0.74, 5.5, 6.9, 7.9], "r²SCAN+rVV10": [-0.06, 0.83, 4.5, 6.1, 7.2], "optB88-vdW": [-0.23, 0.75, 5.4, 6.8, 7.8], "RPBE": [-0.24, 0.74, 5.5, 6.9, 7.9], "bonds_at_the_saddle": "C–H 1.55 Å", "log10_prefactor": 13.4}, {"step": "CHCC* + H* → CH2CC*", "times": "7/2", "rev-vdW-DF2": [0.17, 0.64, 6.0, 7.3, 8.1], "r²SCAN+rVV10": [0.75, 4.9, 6.3, 7.3], "optB88-vdW": [0.1, 0.65, 5.9, 7.2, 8.1], "RPBE": [0.06, 0.63, 6.2, 7.4, 8.3], "bonds_at_the_saddle": "C–H 1.52 Å", "log10_prefactor": 12.9}, {"step": "CH2CC* + H* → CH3CC*", "times": "7/2", "rev-vdW-DF2": [-0.13, 0.63, 6.2, 7.5, 8.3], "r²SCAN+rVV10": [-0.04, 0.66, 6.0, 7.2, 8.1], "optB88-vdW": [-0.2, 0.65, 6.0, 7.3, 8.2], "RPBE": [-0.21, 0.61, 6.5, 7.7, 8.5], "bonds_at_the_saddle": "C–H 1.61 Å", "log10_prefactor": 13.0}, {"step": "CH3CC* + H* → CH3CCH*", "times": "7/2", "rev-vdW-DF2": [-0.25, 0.81, 5.9, 7.4, 8.5], "r²SCAN+rVV10": [-0.18, 0.96, 4.3, 6.1, 7.4], "optB88-vdW": [-0.28, 0.82, 5.8, 7.3, 8.4], "RPBE": [-0.3, 0.61, 8.1, 9.2, 10.0], "bonds_at_the_saddle": "C–H 1.48 Å", "log10_prefactor": 14.5}, {"step": "CH3CCH* → CH3CCH(g)", "times": "7/2", "rev-vdW-DF2": [3.05, 3.05, -14.2, -8.7, -4.8], "r²SCAN+rVV10": [3.35, 3.35, -17.5, -11.4, -7.1], "optB88-vdW": [2.9, 2.9, -12.7, -7.4, -3.7], "RPBE": [2.11, 2.11, -4.2, -0.4, 2.2], "log10_prefactor": 18.1}, {"step": "4/9 RuAl(s) + Al* → 1/9 Ru4Al13(s)", "reaction_energy_eV": {"rev-vdW-DF2": 0.48, "r²SCAN+rVV10": 0.43, "optB88-vdW": 0.5, "RPBE": 0.24}}]}]}, "competing_reactions": {"fastest_steps_of_each_reactant_and_ligand": {"Ru(EtCp)2*": [{"step": "Ru(EtCp)2* → Ru(cyclo[C(CH2CH2)CHCHCHCH])(EtCp)* + H*", "values": "as above"}, {"step": "Ru(EtCp)2* → Ru(EtCp)2(g)", "rev-vdW-DF2": [1.3, 1.3, 4.1, 6.5, 8.2], "r²SCAN+rVV10": [1.5, 1.5, 1.9, 4.7, 6.6], "optB88-vdW": [1.35, 1.35, 3.5, 6.0, 7.8], "RPBE": [-0.49, 0.0, 13.0, 13.1, 13.1], "log10_prefactor": 17.9}, {"step": "Ru(EtCp)2* → Ru(EtCp)* + (EtCp)*", "rev-vdW-DF2": [-1.84, -6.2, -2.8, -0.4], "r²SCAN+rVV10": [-2.02, 1.97, -6.8, -3.3, -0.8], "optB88-vdW": [-1.7, 1.93, -6.4, -3.0, -0.5], "RPBE": [-1.18, 2.21, -9.4, -5.5, -2.7], "bonds_at_the_saddle": "Ru–C 2.25 Å", "log10_prefactor": 14.0}], "Al(C2H5)3*": [{"step": "Al(C2H5)3* → Al(C2H5)2* + C2H5*", "values": "as above"}, {"step": "Al(C2H5)3* → Al(C2H5)3(g)", "rev-vdW-DF2": [2.38, 2.38, -5.6, -1.2, 1.9], "r²SCAN+rVV10": [2.76, 2.76, -9.7, -4.6, -1.0], "optB88-vdW": [2.31, 2.31, -4.9, -0.6, 2.4], "RPBE": [0.56, 0.56, 13.0, 13.1, 13.1], "log10_prefactor": 19.7}], "(EtCp)*": [{"step": "(EtCp)* → cyclo[C(CH2CH2)CHCHCHCH]* + H*", "rev-vdW-DF2": [-0.24, 0.5, 8.4, 9.1, 9.6], "r²SCAN+rVV10": [-0.39, 0.47, 8.7, 9.4, 9.8], "optB88-vdW": [-0.11, 0.6, 7.3, 8.2, 8.9], "RPBE": [0.03, 0.68, 6.4, 7.5, 8.3], "bonds_at_the_saddle": "C–H 1.55 Å", "log10_prefactor": 13.5}], "C2H5*": [{"step": "C2H5* → C2H4* + H*", "values": "as above"}, {"step": "C2H5* → CH3CH* + H*", "rev-vdW-DF2": [-0.31, 0.21, 11.8, 12.0, 12.2], "r²SCAN+rVV10": [-0.4, 0.21, 11.8, 12.0, 12.2], "optB88-vdW": [-0.27, 0.25, 11.4, 11.7, 11.9], "RPBE": [-0.25, 0.25, 11.3, 11.6, 11.8], "bonds_at_the_saddle": "C–H 1.57 Å", "log10_prefactor": 13.8}, {"step": "C2H5* → CH2* + CH3*", "rev-vdW-DF2": [0.11, 1.11, 2.1, 4.2, 5.6], "r²SCAN+rVV10": [0.05, 1.22, 1.0, 3.2, 4.8], "optB88-vdW": [0.12, 1.07, 2.5, 4.5, 5.9], "RPBE": [0.18, 1.11, 2.2, 4.2, 5.6], "bonds_at_the_saddle": "C–C 2.05 Å", "log10_prefactor": 13.9}]}, "the_precursor_alone": {"about": "One dose and purge of the precursor on the clean face at 400 °C, in rev-vdW-DF2's simulation.", "gases_given_off_less_taken_up_per_nm2": {"H2(g)": 4.7, "Ru(EtCp)2(g)": -0.52}, "left_on_each_nm2": {"C*": 3.0, "CCCC*": 1.0, "Al*": 0.17, "CCC*": 0.053}, "one_of_its_routes": "Ru(EtCp)2(g) → Ru(s) + 7/2 CCCC* + 9 H2(g)", "steps": [{"step": "Ru(EtCp)2(g) → Ru(EtCp)2*", "values": "as above"}, {"step": "Ru(EtCp)2* → Ru(cyclo[C(CH2CH2)CHCHCHCH])(EtCp)* + H*", "values": "as above"}, {"step": "Ru(cyclo[C(CH2CH2)CHCHCHCH])(EtCp)* → Ru(EtCp)* + cyclo[C(CH2CH2)CHCHCHCH]*", "values": "as above"}, {"step": "Ru(EtCp)* → Ru(cyclo[C(CH2CH2)CHCHCHCH])* + H*", "values": "as above"}, {"step": "Ru(cyclo[C(CH2CH2)CHCHCHCH])* → Ru* + cyclo[C(CH2CH2)CHCHCHCH]*", "values": "as above"}, {"step": "cyclo[C(CH2CH2)CHCHCHCH]* → cyclo[C(CHCH2)CHCHCHCH]* + H*", "times": "2", "values": "as above"}, {"step": "cyclo[C(CHCH2)CHCHCHCH]* → cyclo[C(CHCH)CHCHCHCH]* + H*", "times": "2", "values": "as above"}, {"step": "cyclo[C(CHCH)CHCHCHCH]* → cyclo[C(CHC)CHCHCHCH]* + H*", "times": "2", "values": "as above"}, {"step": "cyclo[C(CHC)CHCHCHCH]* → cyclo[C(CC)CHCHCHCH]* + H*", "times": "2", "values": "as above"}, {"step": "cyclo[C(CC)CHCHCHCH]* → cyclo[C(CC)CCHCHCH]* + H*", "times": "2", "values": "as above"}, {"step": "cyclo[C(CC)CCHCHCH]* → CCHCHCHCCC*", "times": "2", "values": "as above"}, {"step": "CCHCHCHCCC* → CCHCHCHC* + C2*", "times": "2", "values": "as above"}, {"step": "CCHCHCHC* → CCHCHCC* + H*", "times": "2", "values": "as above"}, {"step": "CCHCHCC* → CCHCHC* + C*", "times": "2", "values": "as above"}, {"step": "CCHCHC* → 2 CHC*", "times": "2", "values": "as above"}, {"step": "CHC* → C2* + H*", "times": "4", "values": "as above"}, {"step": "C2* → 2 C*", "times": "5/2", "rev-vdW-DF2": [-0.73, 1.11, 1.5, 3.5, 4.9], "r²SCAN+rVV10": [-0.88, 1.13, 1.3, 3.4, 4.8], "optB88-vdW": [-0.63, 1.2, 0.5, 2.7, 4.2], "RPBE": [-0.8, 1.32, -0.7, 1.7, 3.4], "bonds_at_the_saddle": "C–C 1.94 Å", "log10_prefactor": 13.3}, {"step": "C2* + C* → CCC*", "times": "7/2", "values": "as above"}, {"step": "CCC* + C* → CCCC*", "times": "7/2", "rev-vdW-DF2": [0.07, 1.35, -1.5, 1.0, 2.8], "r²SCAN+rVV10": [0.18, 1.47, -2.8, 0.0, 1.9], "optB88-vdW": [0.06, 1.36, -1.6, 0.9, 2.7], "RPBE": [0.12, 1.35, -1.5, 1.0, 2.8], "bonds_at_the_saddle": "C–C 1.96 Å", "log10_prefactor": 12.9}, {"step": "2 H* → H2*, with no saddle by assumption", "times": "9", "note": "Many starts of H2* fell apart as they relaxed on the learned potential PET-MAD, so the simulation lets it split and rejoin with no saddle, beside any path that has one. DFT didn't test that.", "reaction_energy_eV": {"rev-vdW-DF2": 0.52, "r²SCAN+rVV10": 0.66, "optB88-vdW": 0.5, "RPBE": 0.49}}, {"step": "H2* → H2(g)", "times": "9", "rev-vdW-DF2": [0.78, 0.78, 6.4, 7.8, 8.7], "r²SCAN+rVV10": [0.94, 0.94, 4.7, 6.4, 7.5], "optB88-vdW": [0.69, 0.69, 7.4, 8.6, 9.4], "RPBE": [0.56, 0.56, 8.7, 9.7, 10.4], "log10_prefactor": 14.7}, {"step": "Ru* → Ru(s)", "values": "as above"}]}, "by_thermodynamics": {"about": "Each reactant's most favourable overall reaction by itself or with the film, whatever its rate, among the calculated solids and this network's gases, by rev-vdW-DF2's free energy at 300 °C.", "Ru(EtCp)2": {"reaction": "Ru(EtCp)2(g) → Ru(s) + 19/2 C(s) + 9/2 CH4(g)", "electronic energy, and free energy at 200, 300 and 400 °C with each gas at 1 bar, in eV": {"rev-vdW-DF2": [-4.77, -7.06, -7.48, -7.89], "r²SCAN+rVV10": [-4.83, -7.13, -7.55, -7.95], "optB88-vdW": [-4.96, -7.26, -7.68, -8.08], "RPBE": [-3.83, -6.12, -6.54, -6.95]}, "agreement": "The functionals agree on the sign at 300 °C, where they differ by up to 1.14 eV, or 16% of its mean size."}, "Al(C2H5)3": {"reaction": "2 RuAl(s) + Al(C2H5)3(g) → Ru2Al3(s) + 9/4 C(s) + 15/4 CH4(g)", "electronic energy, and free energy at 200, 300 and 400 °C with each gas at 1 bar, in eV": {"rev-vdW-DF2": [-3.03, -4.48, -4.75, -5.01], "r²SCAN+rVV10": [-3.25, -4.7, -4.97, -5.23], "optB88-vdW": [-2.88, -4.33, -4.6, -4.86], "RPBE": [-2.92, -4.37, -4.64, -4.9]}, "agreement": "The functionals agree on the sign at 300 °C, where they differ by up to 0.37 eV, or 8% of its mean size."}}, "decomposition_in_the_gas": {"method": "Single points in Gaussian bases in our DFT code, on PBE0-D3(BJ) structures, for the single steps that a search with the learned potential OrbMol-v2 found likeliest. Saddles have transition-state theory's rates, and bonds that break without one a ceiling, from rejoining at every collision. The rates are for 10 Pa of the vapour in 100 Pa of N2, and are forward ones alone, so less is lost where the products rejoin. Surfaces, chains and routes of several steps aren't counted, and can be far faster. Against 5 measured rates of silanes' and aluminium alkyls' eliminations at high pressure, the rates were off by a mean factor of 18.1 in ωB97M-V, 19.8 in PBE0-D3(BJ) and 86.0 in r²SCAN-D4. As free-energy barriers, in ωB97M-V, 8 differences between them of over 0.2 eV (0.68 on average) were 29% off, and 100% had the right sign. So ωB97M-V missed our pass mark (tenfold, with differences under 50% off and 85% right in sign). No transition metal's rate was checked, nor the slowing at low pressure. These rates aren't in the simulation.", "Ru(EtCp)2": {"fastest_at_400_°C": "Ru(EtCp)2 → Ru(cyclo[C(CH2)CHCHCHCH])(EtCp) + CH3", "log10 of a ceiling on the calculated channels' forward rate per second at 200, 300 and 400 °C": {"ωB97M-V": [-18.3, -11.7, -7.0], "PBE0-D3(BJ)": [-16.8, -10.4, -5.9], "r²SCAN-D4": [-13.3, -7.5, -3.5], "ωB97M(2)": [-18.6, -11.9, -7.2], "CCSD(T)": [-17.8, -11.2, -6.6]}}, "Al(C2H5)3": {"fastest_at_400_°C": "Al(C2H5)3 → AlH(C2H5)2 + C2H4", "log10 of the calculated channels' forward rate per second at 200, 300 and 400 °C": {"ωB97M-V": [-1.5, 1.0, 2.8], "PBE0-D3(BJ)": [-0.8, 1.6, 3.3], "r²SCAN-D4": [0.5, 2.6, 4.2], "ωB97M(2)": [-2.0, 0.6, 2.4], "CCSD(T)": [-1.8, 0.8, 2.6]}}}}, "simulated_growth": {"about": "Simulated every 25 °C. Growth is the metal's atoms a nm² in the last cycle, and counts from 0.15. It's unlimited, as in chemical vapour deposition, if it's over 30 or if a dose of the precursor by itself still deposits over a quarter as much after 200 to 1,900 s of it, on the shared steps, which lack any traps or routes that this cycle's add. That deposit may then still be changing, by tenfold or more. What one reactant deposits otherwise is named at about that share, and etching is a net loss of the metal. Such rates assume an endless supply of gas. Self-limited growth needn't be saturated, since the cycle may clear the residues that stop a reactant by itself. A window is where growth is self-limited, the metal's share of the deposit is within 9 at.% of the film's, the precursor doesn't go on depositing with its residues, and no foreign solid is named. One is named only if it's favoured at the end of every dose (in unlimited growth, of the precursor's), among the elements and the incomplete set of compounds, nearly all binary, that were calculated. The face also has to hold over one atom a nm² of each of its foreign elements, even if only in whole ligands, so a solid may be favoured within a window too. Of several, the one that gains most for each of its atoms is named, though another may be more stable. All four functionals put every checked deposition from a halide, a carbonyl or RuO4 too far uphill, by about half of its enthalpy's mean size, so a lack of growth, or etching, may be false even where they agree.", "doubt": "The precursor's carbon has no sink in the model's main runs, so any that stays shuts the face, and limits the growth by assumption. A lack of deposition by the precursor alone, or a window's upper end, is therefore no sign that it's stable. In the other limit, if its carbon can also become graphite with no barrier, which may be too easy, the precursor alone first goes on depositing at 225 °C in rev-vdW-DF2. Only bare C atoms and chains become graphite, so any other fragments can jam the face, and delay that by over 100 K.", "rev-vdW-DF2": {"outcomes": {"50 to 75 °C": "no growth of RuAl, with solid C favoured", "100 to 125 °C": "no growth of RuAl", "150 to 650 °C": "no growth of RuAl, with solid C favoured"}, "°C": [100, 150, 200, 250, 300, 350, 400], "Ru in a cycle": [0, 0, 0, 0, 0, 0, 0], "Al in a cycle": [0, 0, 0, 0, 0, 0, 0], "Ru from the precursor alone, with no sink for its carbon": [0, 0, 0.016, 0, 0, 0, 0], "Ru from the precursor alone, if its residues can form solids, and its carbon graphite, with no barrier": [0, 0, 0.077, 1.8, 14, 100, 410], "still_changing_in_the_last_cycle": "150 °C", "C left in broken ligands by its first dose": [18, 19, 19, 19, 16, 11, 7.2], "at_400_°C_where_the_cycles_give_no_growth": {"left_on_each_nm2": {"Al*": 14, "Al(C2H5)*": 4.6, "CCHC(CC)CC*": 3.6, "CCCC*": 0.43}}}, "r²SCAN+rVV10": {"outcomes": {"50 to 425 °C": "no growth of RuAl, with solid C favoured", "450 °C": "no growth of RuAl, with solid C favoured; the co-reactant by itself, from the clean face, goes on depositing its own metal", "475 to 650 °C": "no growth of RuAl, with solid C favoured"}, "°C": [100, 150, 200, 250, 300, 350, 400], "Ru in a cycle": [0, 0, 0, 0, 0, 0, 0], "Al in a cycle": [0, 0, 0, 0.014, 0, 0, 0.027], "Ru from the precursor alone, with no sink for its carbon": [0, 0, 0, 0.0059, 0, 0, 0], "Ru from the precursor alone, if its residues can form solids, and its carbon graphite, with no barrier": [0, 0, 0, 0.014, 0.37, 3.6, 16], "still_changing_in_the_last_cycle": "400 to 425 °C", "C left in broken ligands by its first dose": [18, 17, 18, 17, 16, 14, 12], "at_400_°C_where_the_cycles_give_no_growth": {"left_on_each_nm2": {"Al*": 14, "Al(C2H5)*": 4.6, "CCHC(CC)CC*": 3.1, "CCCC*": 0.93}}}, "optB88-vdW": {"outcomes": {"50 to 650 °C": "no growth of RuAl, with solid C favoured"}, "°C": [100, 150, 200, 250, 300, 350, 400], "Ru in a cycle": [0, 0, 0, 0, 0, 0, 0], "Al in a cycle": [0.018, 0.0089, 0, 0, 0, 0, 0], "Ru from the precursor alone, with no sink for its carbon": [0, 0.014, 0, 0, 0, 0, 0], "Ru from the precursor alone, if its residues can form solids, and its carbon graphite, with no barrier": [0, 0.016, 0.12, 2.5, 17, 160, 780], "still_changing_in_the_last_cycle": "125 to 150, 300 to 325, 450, 575 and 650 °C", "C left in broken ligands by its first dose": [9.7, 13, 18, 20, 17, 11, 7.5], "at_400_°C_where_the_cycles_give_no_growth": {"left_on_each_nm2": {"Al*": 14, "Al(C2H5)*": 4.6, "CCHC(CC)CC*": 2.4, "CCHCHCC*": 0.75}}}, "RPBE": {"outcomes": {"50 to 100 °C": "no growth of RuAl", "125 to 650 °C": "no growth of RuAl, with solid C favoured"}, "°C": [100, 150, 200, 250, 300, 350, 400], "Ru in a cycle": [0, 0, 0, 0, 0, 0, 0], "Al in a cycle": [0, 0, 0, 0.021, 0.022, 0.035, 0.0081], "Ru from the precursor alone, with no sink for its carbon": [0, 0, 0, 0, 0, 0, 0], "Ru from the precursor alone, if its residues can form solids, and its carbon graphite, with no barrier": [0, 0, 0, 0, 0, 0, 0], "still_changing_in_the_last_cycle": "275 to 300 and 350 to 400 °C", "C left in broken ligands by its first dose": [0, 0, 0, 0, 0, 0, 0], "at_400_°C_where_the_cycles_give_no_growth": {"left_on_each_nm2": {"Al*": 14, "Al(C2H5)*": 4.6, "CCCC*": 4.0, "CCC*": 0.25}}}, "rev-vdW-DF2, if every adsorbate crowds every other": {"50 to 650 °C": "no growth of RuAl, with solid C favoured"}}, "one_simulated_cycle": {"about": "Cycle 100 of rev-vdW-DF2's simulation at 400 °C, on each nm². Only the largest amounts are given.", "doses": [{"dose": "Ru(EtCp)2", "gases_given_off_less_taken_up": {}, "left_after_its_purge": {"Al*": 14, "Al(C2H5)*": 4.6, "CCHC(CC)CC*": 3.6, "CCCC*": 0.43}, "change_in_solids": {}}, {"dose": "Al(C2H5)3", "gases_given_off_less_taken_up": {}, "left_after_its_purge": {"Al*": 14, "Al(C2H5)*": 4.6, "CCHC(CC)CC*": 3.6, "CCCC*": 0.43}, "change_in_solids": {}}]}, "simulated_window_up_to_400_°C": {"rev-vdW-DF2": "none", "r²SCAN+rVV10": "none", "optB88-vdW": "none", "RPBE": "none", "agreement": "No functional has one.", "rev-vdW-DF2, if every adsorbate crowds every other": "none"}}